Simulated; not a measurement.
{"formula": "Al7BN8", "space_group": "Cm", "property": "a dopant's or impurity's charge states, levels and formation energy", "of": {"defect": "Ge on Al's site", "site": ["Al", "4b", 0.2637, 0.2519, 0.5113]}, "series": ["Guests on Al's site in Al7BN8 (Cm)", "Ge on Al's site in different crystals"], "results": {"r²SCAN": {"method": {"name": "r²SCAN supercell at one k-point, searched from several starting structures in PBEsol, corrected for its size, and set against HSE06's band edges, with the energies of the states that are stable or nearly so from a larger supercell of 240 atoms", "program": "VASP 6.6.1 for the supercells and the alignment of the band edges, and our DFT code for the host's permittivities, gap in HSE06 and competing phases, with our own scripts for the search, the relaxations and the size correction", "known_error": "As it's run here, 16 levels of single donors were 0.12 eV from measured ones on average, or 39% of their mean depth. It gave no value for 4 more, which may be the harder ones. The tests of the method as it's run here weren't blind: the calculation, and our rules for which values count, were refined after results on those cases had been seen, though nothing was fitted to them. With earlier builds and no larger supercell, a blind test missed our pass mark on 20 donors, whose depths were 0.15 eV from measured ones on average (75% of the mean depth). Formation energies were checked only for 8 interstitial 3d metals in Si, and were 0.43 eV (16%) from measured ones on average, and mostly too low.", "formation_energies": "They are VASP's, all lowered by 0.10 eV, which is our DFT code's difference from it on single points at a charge of +1, each with its own elements. That is because VASP's PAW files here are lighter."}, "values": {"host_band_gap_in_HSE06_eV": 5.08, "stable_charges": null, "transition_levels": [{"charges": "+1/0", "above_valence_band_eV": null, "below_conduction_band_eV": null}, {"charges": "0/-1", "above_valence_band_eV": null, "below_conduction_band_eV": null}], "formation_energy_with_fermi_level_at_valence_band_top_eV": {"+1": -1.99, "0": null, "-1": 6.17, "-2": 11.27, "-3": 17.06}, "formation_energy_with_fermi_level_in_mid_gap_eV": 0.55, "growth_for_these_energies": {"favours_the_defect": "most", "chemical_potentials_from_elements_at_0_K_eV": {"Ge": 0.0, "Al": -2.23}, "in_equilibrium_with": ["the phases into which the crystal would decompose, in its place", "elemental Ge", "N₂ gas at 1000 K and 1 bar", "solid AlN from the Materials Project"]}, "unpaired_electrons": {"+1": 0, "0": 1, "-1": 0}}, "bader_charges": {"method": "Bader's partition of r²SCAN's density in our DFT code, on VASP's structures and spins, in units of e. They are usually much smaller than formal charges.", "by_the_cell's_charge": {"+1": {"guest": 2.05, "atom_that_it_replaces": 2.5, "nearest_neighbours": [{"element": "N", "count": 4, "mean_charge": -2.16, "in_the_perfect_crystal": -2.46}]}, "−1": {"guest": 1.01, "atom_that_it_replaces": 2.5, "nearest_neighbours": [{"element": "N", "count": 3, "mean_charge": -2.25, "in_the_perfect_crystal": -2.47}]}}}, "second_code": {"method": "Our DFT code repeated the stable states in r²SCAN as single points on VASP's structures and spins, with its own PAW files and its own energies of the elements. It then searched each for a lower electronic state, with the spin free and the atoms held. The structures, the band edges, any change in a larger supercell and any hydrogen-like estimate are taken from the first calculation, so those aren't checked. For a localised carrier only the closed shell at its structure was repeated, since its energy is taken from that.", "formation_energy_from_the_elements_in_mid_gap": {"VASP_eV": 2.88, "dft_eV": 2.78, "difference_as_percent": -3.6}, "search_by_charge": {"+1": "It found no state more than 0.05 eV lower.", "−1": "It found no state more than 0.05 eV lower."}}}, "HSE06": {"method": {"name": "HSE06 supercell at one k-point, with the atoms relaxed from where r²SCAN left them after a search in PBEsol, and corrected for its size, with r²SCAN's changes of energy in a larger supercell of 240 atoms", "program": "Our DFT code, after the semilocal runs in VASP 6.6.1, with our own scripts for the search, the relaxations and the size correction", "known_error": "As it's run here, 19 levels of single donors were 0.10 eV from measured ones on average, or 32% of their mean depth. It gave no value for 1 more, which may be the harder ones. The tests of the method as it's run here weren't blind: the calculation, and our rules for which values count, were refined after results on those cases had been seen, though nothing was fitted to them. With an earlier build of VASP, no larger supercell and the atoms held, a blind test missed our pass mark on 20 donors, whose depths were 0.13 eV from measured ones on average (59% of the mean depth)."}, "values": {"host_band_gap_eV": 5.04, "stable_charges": [1, -1, -2], "transition_levels": [{"charges": "+1/-1", "above_valence_band_eV": 4.01, "below_conduction_band_eV": 1.03}, {"charges": "-1/-2", "above_valence_band_eV": 5.04, "below_conduction_band_eV": 0.01}]}}, "DD-RSH-CAM": {"method": {"name": "DD-RSH-CAM supercell at one k-point, with the atoms relaxed from where r²SCAN left them after a search in PBEsol, and corrected for its size, with r²SCAN's changes of energy in a larger supercell of 240 atoms", "program": "Our DFT code, after the semilocal runs in VASP 6.6.1, with our own scripts for the search, the relaxations and the size correction", "known_error": "As it's run here, 20 levels of single donors were 0.15 eV from measured ones on average, or 50% of their mean depth, and mostly too deep. The tests of the method as it's run here weren't blind: the calculation, and our rules for which values count, were refined after results on those cases had been seen, though nothing was fitted to them. With an earlier build of VASP, no larger supercell and the atoms held, a blind test missed our pass mark on 17 donors, whose depths were 0.19 eV from measured ones on average (79% of the mean depth)."}, "values": {"host_band_gap_eV": 5.89, "stable_charges": [1, -1, -2], "transition_levels": [{"charges": "+1/-1", "above_valence_band_eV": 4.58, "below_conduction_band_eV": 1.32}, {"charges": "-1/-2", "above_valence_band_eV": 5.63, "below_conduction_band_eV": 0.26}]}}}, "agreement": "The functionals HSE06 and DD-RSH-CAM agree that this defect can turn positive (a donor level) or negative (an acceptor level), and that it is stable at a charge of +1, −1 and −2. A level counts here however deep it is, and needn't dope the crystal. The defect has no settled list of charges in r²SCAN. Of the levels that can be compared, (−1/−2) differs most: HSE06 and DD-RSH-CAM put it 100% and 96% of the way up their gaps, and differ by 4% of the gap. Levels that aren't settled in r²SCAN are left out of this comparison, and may differ more. These results aren't independent: the hybrids start from r²SCAN's structures and spins, or from each other's, and try no other charge, and r²SCAN takes HSE06's band edges.", "formation_energy_from_the_elements_in_mid_gap": {"about": "The guest comes from its element at 0 K, and any atom that it replaces returns to its own, so no compound limits their chemical potentials. The Fermi level is in the middle of HSE06's gap, and each method has its own lowest charge there. The elements have r²SCAN's structures and magnetic orders in each method, but for weak moments and moves worth under 0.05 eV, and any change that r²SCAN found in a larger supercell is added in each. Unless it's noted otherwise, the r²SCAN and rev-vdW-DF2 values are VASP's, shifted by our DFT code's difference from it on single points in r²SCAN. The HSE06 value comes from the same code and supercells as its levels, with no dispersion forces. The rev-vdW-DF2 value comes from single points in VASP on r²SCAN's structures and spins, at each charge within 0.5 eV of the lowest in r²SCAN. HSE06's and rev-vdW-DF2's formation energies haven't been checked against measurements.", "r²SCAN": {"program": "VASP, shifted towards our DFT code", "charge": 1, "energy_eV": 2.78}, "HSE06": {"program": "our DFT code", "charge": 1, "energy_eV": 2.67, "by_charge_with_fermi_level_at_valence_band_top_eV": {"+1": 0.15, "−1": 8.18, "−2": 13.21}}, "rev-vdW-DF2": {"program": "VASP, shifted towards our DFT code", "charge": 1, "energy_eV": 2.78}, "agreement": {"on_the_sign": "they agree", "spread_eV": 0.11, "spread_as_percent_of_the_mean_size": 4}}, "explaining_quantities": {"about": "These are for the first supercell, and the charges that came out stable, except those whose energy is only an estimate. Each functional relaxes from the last one's structure, and stops once it's predicted to gain under 8 meV more (16 in r²SCAN, after its first step), so distances may be a few hundredths of an Å off its own minimum, or still the last one's. One k-point can split bonds that should be equal, by as much as 6% for a soft centre in a narrow gap, and so a splitting of that size doesn't show a real distortion. A guest's move off its site may be false too. Orbitals are Kohn–Sham ones at the supercell's one k-point, which misses the band edges, and count from that functional's own valence-band top with no correction for the cell's charge, so they aren't transition levels. The nearest atoms needn't all be bonded.", "host_band_edges_on_r²SCAN's_structure_with_the_mean_potentials_aligned": {"r²SCAN": {"valence_band_top_eV": 0.0, "conduction_band_bottom_eV": 4.35}, "HSE06": {"valence_band_top_eV": -0.65, "conduction_band_bottom_eV": 4.43}}, "host_static_permittivity_in_r²SCAN_principal_values": [8.9, 9.5, 9.6], "r²SCAN": {"moments_and_shares": "within VASP's atomic spheres", "nearest_atoms_of_the_replaced_atom_Å": {"N": [1.84, 1.86, 1.91, 1.92]}, "by_charge": {"+1": {"is_settled": false, "no_atom_moved_in_this_functional": true, "nearest_atoms_Å": {"N": [1.85, 1.86, 1.9, 1.91]}, "guest_off_its_site_Å": 0.02, "largest_move_of_a_host_atom_Å": 0.05, "the_cell's_moment_μB": 0, "highest_filled_orbital": {"eV": -0.19, "percent_on_the_guest": 0}, "lowest_empty_orbital": {"eV": 4.76, "percent_on_the_guest": 7}}, "0": {"is_settled": false, "nearest_atoms_Å": {"N": [1.9, 1.93, 1.98, 2.0]}, "guest_off_its_site_Å": 0.22, "largest_move_of_a_host_atom_Å": 0.2, "percent_of_the_trapped_carrier_on_the_guest": 26}, "-1": {"is_settled": false, "nearest_atoms_Å": {"N": [1.95, 1.96, 2.01, 2.48]}, "guest_off_its_site_Å": 0.24, "largest_move_of_a_host_atom_Å": 0.65, "the_cell's_moment_μB": 0, "highest_filled_orbital": {"eV": 2.32, "percent_on_the_guest": 31}, "lowest_empty_orbital": {"eV": 4.75, "percent_on_the_guest": 23}}}}, "HSE06": {"moments_and_shares": "Hirshfeld's and Voronoi's, in our DFT code", "nearest_atoms_of_the_replaced_atom_Å": {"N": [1.84, 1.86, 1.91, 1.92]}, "by_charge": {"+1": {"nearest_atoms_Å": {"N": [1.83, 1.85, 1.88, 1.89]}, "guest_off_its_site_Å": 0.01, "largest_move_of_a_host_atom_Å": 0.06, "the_cell's_moment_μB": 0, "highest_filled_orbital": {"eV": -0.2, "percent_on_the_guest": 0}, "lowest_empty_orbital": {"eV": 5.51, "percent_on_the_guest": 3}}, "-1": {"nearest_atoms_Å": {"N": [1.93, 1.94, 1.98, 2.51]}, "guest_off_its_site_Å": 0.23, "largest_move_of_a_host_atom_Å": 0.67, "the_cell's_moment_μB": 0, "highest_filled_orbital": {"eV": 2.48, "percent_on_the_guest": 27}, "lowest_empty_orbital": {"eV": 5.48, "percent_on_the_guest": 13}}, "-2": {"nearest_atoms_Å": {"N": [1.96, 1.96, 1.97, 2.52]}, "guest_off_its_site_Å": 0.27, "largest_move_of_a_host_atom_Å": 0.65, "the_cell's_moment_μB": 1, "moment_on_the_guest_μB": 0.11, "highest_filled_orbital": {"eV": 3.81, "percent_on_the_guest": 12}, "lowest_empty_orbital": {"eV": 5.23, "percent_on_the_guest": 14}}}}, "DD-RSH-CAM": {"moments_and_shares": "Hirshfeld's and Voronoi's, in our DFT code", "nearest_atoms_of_the_replaced_atom_Å": {"N": [1.84, 1.86, 1.91, 1.92]}, "by_charge": {"+1": {"nearest_atoms_Å": {"N": [1.82, 1.84, 1.88, 1.89]}, "guest_off_its_site_Å": 0.01, "largest_move_of_a_host_atom_Å": 0.06, "the_cell's_moment_μB": 0, "highest_filled_orbital": {"eV": -0.21, "percent_on_the_guest": 0}, "lowest_empty_orbital": {"eV": 6.42, "percent_on_the_guest": 2}}, "-1": {"nearest_atoms_Å": {"N": [1.92, 1.93, 1.97, 2.54]}, "guest_off_its_site_Å": 0.23, "largest_move_of_a_host_atom_Å": 0.68, "the_cell's_moment_μB": 0, "highest_filled_orbital": {"eV": 2.66, "percent_on_the_guest": 28}, "lowest_empty_orbital": {"eV": 6.41, "percent_on_the_guest": 13}}, "-2": {"nearest_atoms_Å": {"N": [1.95, 1.95, 1.96, 2.56]}, "guest_off_its_site_Å": 0.27, "largest_move_of_a_host_atom_Å": 0.66, "the_cell's_moment_μB": 1, "moment_on_the_guest_μB": 0.11, "highest_filled_orbital": {"eV": 4.04, "percent_on_the_guest": 12}, "lowest_empty_orbital": {"eV": 6.19, "percent_on_the_guest": 14}}}}}, "structure": {"host": {"relaxed_in": "r²SCAN", "relaxed_by": "our DFT code", "cell": {"a": 9.766, "b": 6.092, "c": 7.183, "beta": 132.7}, "sites": [["Al", "2a", 0, 0, 0], ["Al", "2a", 0.0951, 0, 0.6771], ["Al", "2a", 0.5158, 0, 0.004], ["Al", "4b", 0.2637, 0.2519, 0.5113], ["Al", "4b", 0.3422, 0.2447, 0.1726], ["B", "2a", 0.5887, 0, 0.6741], ["N", "2a", 0.3234, 0, 0.0039], ["N", "2a", 0.4203, 0, 0.671], ["N", "2a", 0.7938, 0, 0.9766], ["N", "2a", 0.9055, 0, 0.6749], ["N", "4b", 0.0727, 0.2707, 0.5221], ["N", "4b", 0.1504, 0.2458, 0.1743]], "starting_structure": "an ordered model of a disordered alloy, made by putting other elements into a structure from the Materials Project or the Crystallography Open Database and relaxing it with the learned potential PET-OMat"}, "defect_in_r²SCAN": {"supercell_vectors_Å": [[9.766, 0.0, 0.005], [4.883, -9.137, 0.003], [-0.018, 0.0, -10.558]], "the_16_nearest_atoms_from_the_guest_by_charge_Å": {"+1, not settled": [["N", 0.61, 1.52, 0.87], ["N", 0.56, -0.03, -1.78], ["N", 0.75, -1.53, 0.85], ["N", -1.91, 0.1, 0.05], ["N", 2.98, -0.14, 0.07], ["B", 2.44, -1.53, 0.86], ["Al", -0.07, 1.52, 2.61], ["Al", 2.47, 1.52, 0.88], ["Al", -2.45, -1.57, 0.89], ["Al", 0.06, -1.53, 2.63], ["Al", 0.01, 3.05, -0.01], ["Al", 2.47, -0.04, -1.79], ["B", -2.49, 1.56, 0.89], ["Al", -2.47, 0.02, -1.82], ["Al", 0.0, -3.09, -0.01], ["Al", 0.06, 1.53, -2.69]], "0, not settled": [["N", 0.69, 0.16, -1.77], ["N", 0.66, 1.59, 0.86], ["N", 1.0, -1.42, 0.95], ["N", -1.96, 0.42, 0.09], ["Al", -2.31, -1.35, 0.87], ["Al", 0.09, -2.86, 0.04], ["Al", 0.03, -1.36, -2.65], ["Al", -2.39, 0.22, -1.78], ["Al", 0.2, -1.37, 2.66], ["B", 2.58, -1.38, 0.92], ["Al", 0.03, 1.67, 2.61], ["Al", 2.58, 0.14, -1.74], ["N", 3.11, 0.02, 0.1], ["B", -2.44, 1.74, 0.89], ["Al", 2.53, 1.65, 0.9], ["Al", 0.17, 1.71, -2.65]], "-1, not settled": [["N", 0.73, 1.6, 0.85], ["N", 0.73, 0.17, -1.81], ["N", -1.95, 0.45, 0.01], ["N", 1.2, -1.83, 1.16], ["Al", -2.22, -1.3, 0.84], ["Al", 0.15, -2.89, 0.06], ["Al", -2.32, 0.22, -1.84], ["Al", 0.11, -1.37, -2.65], ["Al", 0.24, -1.44, 2.68], ["Al", 0.1, 1.63, 2.59], ["B", -2.4, 1.73, 0.81], ["Al", 0.16, 3.16, 0.01], ["Al", 2.62, 0.19, -1.8], ["Al", 0.23, 1.71, -2.69], ["Al", 2.6, 1.7, 0.85], ["N", 3.31, 0.44, -0.18]]}}}, "notes": {"on all the methods": ["Charges from +1 to −5 were calculated, in a supercell of 96 atoms whose images lie 9.8 Å apart. There, at one mean-value k-point, away from Γ, VASP relaxed 138 defect structures with PBEsol, and then, with r²SCAN, the best at each charge that the defect held. A relaxation stops, often at its first step in the second functional, once it is predicted to gain under 4 meV more in the first or 8 meV in the second (16 after its first step), and that gain is counted. One that runs out of steps may have up to 50 meV left. The size correction (after Kumagai and Oba) uses a static permittivity of 8.9 to 9.6 by axis. Of the structures in PBEsol, 44 began from random distortions on the reported site, at charges of +1, 0, −1, −2 and −3. Where PBEsol left other forms near the best there, the lowest few were relaxed in r²SCAN too. Last, seven in PBEsol began from the best structure of a nearby charge. That stage, with its finds carried to nearby charges, lowered the first supercell's own state by 0.19 eV at −1 and 0.22 eV at −2. Each of three sites of Al had its own search through the charges. The numbers here are for the site Al4, on which the defect costs least in r²SCAN, to within 0.05 eV, at a charge of 0. Of the five sites that Al has, only three were calculated.", "The levels on the other sites are only for information, and are from r²SCAN's energies in the first supercell, counted from HSE06's valence-band top. On Al5 it costs 0.02 eV more in mid-gap, and has (+1/−1) at 4.14 eV; (−1/−3) at 5.06 eV. On Al3 it costs 0.08 eV more in mid-gap, and has (+1/−1) unsettled at 4.57 eV. So a lower state on another site may have been missed.", "Only the nearest neighbours are listed, so longer bonds may be left out.", "An element's sites are numbered in the order in which the structure lists them.", "Every value leaves out spin–orbit coupling, which in r²SCAN hardly changes the host's gap.", "The host was relaxed with its symmetry kept. On a coarser k-mesh that both codes took, VASP's gap with the supercell's PAW files differs from our DFT code's in HSE06 by −0.005 eV (−0.1%), and in DD-RSH-CAM by −0.019 eV (−0.3%).", "DD-RSH-CAM's share of exact exchange comes from the electronic permittivity in r²SCAN, and wasn't made self-consistent. Fitted to the screening in the random-phase approximation on r²SCAN's bands, its inverse range is 1.45 Å⁻¹.", "The search can still miss a lower structure. In 91 settled defects of a random sample, twelve further random starting structures at each charge that they held lowered the least energy at some Fermi level by over 0.1 eV in 11, in r²SCAN's first supercell. The median of those falls was 0.4 eV (17% of the gap), and the largest 1.9 eV. Counting unstable charges too, 27 of 424 states fell by over 0.1 eV. This record's values include no such further random structures.", "At a charge of −1 and −2, the stage with random starts replaced the search's earlier state, for a gain of under 0.5 eV. That earlier state didn't go on to any larger supercell or hybrid, where it could be the lower. ", "To scale any error here, 0.1 eV is 2% of this crystal's gap in HSE06. The tests and other runs of ours that the methods' notes cite mostly used earlier builds of the programs."], "on r²SCAN": ["Aligned by the mean electrostatic potential, HSE06's valence-band top lies 0.65 eV below r²SCAN's, and its conduction-band bottom 0.08 eV above r²SCAN's, whose gap is 4.35 eV with the supercell's settings. Unless it is said below, a deep level stays put while those edges move, so its depth changes by that edge's shift.", "With r²SCAN, VASP also relaxed the states that are stable or nearly so in a larger supercell, of 240 atoms whose images lie 14.4 Å apart, and corrected them likewise. That changed their energies by −0.01 eV at +1, 0.00 eV at 0 with the electron trapped, −0.17 eV at −1, −0.30 eV at −2 and +0.27 eV at −3. The results include those changes, while the structures and the relaxation that follows a capture are the first cell's. Any other charge takes the change of the nearest one that was repeated without a trapped carrier. Counting from the valence-band top, the first cell alone gave (+1/0) at 3.89 eV; (0/−1) unsettled at 4.43 eV. Not all of that is settled.", "The charges' crossing (+1/−1) lies 4.08 eV above the valence-band top.", "At a charge of +1, it has 4 N at 1.85 to 1.91 Å, where Al had 4 N at 1.84 to 1.92 Å. At a charge of −1, it has 3 N at 1.95 to 2.01 Å, where Al had 4 N at 1.84 to 1.92 Å (of which 1 N is now 2.48 Å away). At a charge of 0 the defect has the localised electron. 26% of its orbital is on one Ge, with 45% in all on three N nearby. The Ge's 4 bonds to N, of 1.85 to 1.91 Å, lengthen by between 0.04 and 0.10 Å. The Ge moves 0.20 Å relative to those neighbours. Another bond of 1.78 Å, between one B and one N, shortens by 0.16 Å.", "These energies put the crystal 135 meV per atom above its competing phases of other formulas, so it is taken as level with them, which narrows the chemical potentials' range or fixes them.", "The following capture's numbers are only for information, and aren't settled, since the energy of one of its two charges isn't. At a charge of 0 the defect can capture a hole from the valence-band top, which frees 3.90 eV. The atoms then move, by 2.3 amu^½ Å in mass-weighted distance, and give 1.54 eV to phonons, so the emission peaks at 2.36 eV. Of that relaxation, 0.24 eV is the correction for the cell's size, mostly for the ions' polarisation beyond it. The motion and its forces are only those within the cell. By the forces that set off that motion, the phonons' mean energy is 70 meV, and so the Huang–Rhys factor is 22. That makes the band 0.78 eV wide at half its height in the cold, and 0.83 eV at 300 K. The two states' parabolas cross 0.90 eV up, which is the classical barrier to capture without light. Any error in HSE06's gap passes into these energies.", "At a charge of 0 the electron is loosely trapped. In our tests such ones came out up to 1.1 eV deeper than in HSE06, so that charge's energy and levels aren't settled.", "These numbers aren't settled, and are only for information. The charges that came out stable are +1, 0 and −1. With the Fermi level at the valence-band top, the formation energy came out at 1.91 eV at a charge of 0. A localised carrier's energy is from an orbital of the distorted cell without it, and moves with its band edge from r²SCAN to HSE06. Counted from the valence-band top, the runs put the level (+1/0) at 3.90 eV and the level (0/−1) at 4.26 eV.", "With the Fermi level at the valence-band top, the formation energy is 23.07 eV at a charge of −4 and 28.72 eV at −5. By these runs those charges are never stable, and in a larger cell the defect may not keep them.", "N₂ is taken as no richer than at 1000 K and 1 bar, and all else is at 0 K. With the Fermi level less than 1.99 eV above the valence-band top its energy is below zero, so it would form until it had pushed the Fermi level back. No growth is in equilibrium with so unstable a crystal. ", "HSE06 often makes so wide a gap too narrow, by a few tenths of an eV or, in the widest, by over 2 eV, so levels may lie further from one edge or both than is given, and one just inside the true gap may be missed. The edges' error also passes into the formation energies of charged states, and of those with a shallow or localised carrier.", "The chemical potentials rest on energies at 0 K in r²SCAN, by our DFT code, of the elements, the host and any competing phases, each relaxed within its symmetry and searched for lower magnetic states in small cells. Those phases were picked from lists of known and predicted crystals by earlier calculations and learned potentials' estimates, so one may have been missed. Unmeasured cells that seem to be only the host with a little of the guest weren't counted."], "on HSE06": ["Our DFT code then relaxed the perfect cell and eight of the defect's structures in HSE06, on the same lattice. The perfect cell's atoms moved by up to 0.01 Å, which gained 0.01 eV, and the defect's structures were given the same moves beforehand. The valence-band top and the gap of 5.04 eV are HSE06's by our DFT code for the crystal's own cell, whose atoms were relaxed likewise, but on a k-mesh and with its symmetry kept. That narrowed the gap by 0.04 eV.", "At each structure's end our DFT code searched for a lower electronic state, with the net spin free. The atoms were held in that search, so it can miss a state that is lower only once they have moved. For the states that count it found none more than 0.03 eV lower.", "With r²SCAN, VASP also relaxed the states that are stable or nearly so in a larger supercell, of 240 atoms whose images lie 14.4 Å apart, and corrected them likewise. That changed their energies by −0.01 eV at +1, 0.00 eV at 0, −0.17 eV at −1, −0.30 eV at −2 and +0.27 eV at −3. HSE06 wasn't run in that cell, and its energies at those charges are given the same changes. Any other charge takes the change of the nearest one that was repeated without a trapped carrier. Where its own electron is spread and not trapped, that state takes the change of the one without it.", "As the Fermi level rises through the gap, the defect's charge goes from +1 to −1, then −2. (+1/−1) lies 4.01 eV above the valence-band top and 1.03 eV below the conduction-band bottom. It takes more than one electron at once (negative U), and there the charge 0 lies 0.35 eV higher. (−1/−2) lies 5.04 eV above the valence-band top and 0.01 eV below the conduction-band bottom.", "Counting from the valence-band top, the study from r²SCAN's energies, in HSE06's gap of 5.08 eV on r²SCAN's structure, has (+1/0) at 3.90 eV; (0/−1) unsettled at 4.26 eV. That study's energy at a charge of 0 isn't plain r²SCAN's, whose self-interaction tends to spread a carrier. The trapped electron's energy is taken from its orbital, as calculated in the same structure without that carrier. Not all of that study's levels are settled.", "At a charge of +1, it has 4 N at 1.83 to 1.89 Å, where Al had 4 N at 1.84 to 1.92 Å. At a charge of −1, it has 3 N at 1.93 to 1.98 Å, where Al had 4 N at 1.84 to 1.92 Å (of which 1 N is now 2.51 Å away). At a charge of −2, with one unpaired electron and 64% of the atoms' spin on three Al, one Ge and three N, it has 3 N at 1.96 Å, where Al had 4 N at 1.84 to 1.92 Å (of which 1 N is now 2.52 Å away), and lies 0.3 Å off the site.", "The defect's own relaxation in HSE06 gained 0.02 eV at +1, 0.02 eV at 0, 0.03 eV at −1, 0.03 eV at −2, 0.02 eV at −3, 0.02 eV at −4 and 0.04 eV at −5. With self-interaction taken out, the study in r²SCAN traps an electron 1.18 eV from the conduction-band bottom, at a charge of 0. Methods can differ by half an eV or more on such a carrier, even on one structure.", "The following capture's numbers are only for information, and aren't settled, since one of its two states isn't counted as stable. At a charge of −1 the defect can capture a hole from the valence-band top, which frees 3.67 eV. The atoms then move, by 4.3 amu^½ Å in mass-weighted distance, and give 1.34 eV to phonons, so the emission peaks at 2.33 eV. Of that relaxation, 0.23 eV is the correction for the cell's size, mostly for the ions' polarisation beyond it. The motion and its forces are only those within the cell. Any error in HSE06's gap passes into these energies. So this capture's relaxation probably includes a step from one well to another, which one pair of parabolas doesn't describe, and no phonon energy, Huang–Rhys factor, barrier or width is given. This capture is at the level (0/−1), 3.67 eV above the valence-band top and 1.38 eV below the conduction-band bottom. That isn't among the levels above, since the state at a charge of 0 misses being stable by 0.35 eV where it comes nearest. In that state, with one unpaired electron and 45% of the atoms' spin on one Ge and two N, it has 4 N at 1.88 to 1.97 Å, where Al had 4 N at 1.84 to 1.92 Å.", "That near the conduction-band bottom, and at so high a charge, (−1/−2) may not lie in the gap at all, given the error of the correction for the cell's size.", "In the study in r²SCAN, the last electron at a charge of −2 is bound hardly more deeply, if at all, than one that traps itself in the perfect crystal, which gains perhaps 0.32 eV with its self-interaction avoided. So it may belong or pass to the host, and that charge may not be stable. HSE06 often makes so wide a gap too narrow, by a few tenths of an eV or, in the widest, by over 2 eV, so levels may lie further from one edge or both than is given, and one just inside the true gap may be missed."], "on DD-RSH-CAM": ["Our DFT code then relaxed the perfect cell and eight of the defect's structures in DD-RSH-CAM, on the same lattice. The perfect cell's atoms hardly moved. The valence-band top and the gap of 5.89 eV are DD-RSH-CAM's by our DFT code for the crystal's own cell, whose atoms were relaxed likewise, but on a k-mesh and with its symmetry kept. That hardly changed the gap. DD-RSH-CAM's share of exact exchange falls from 100% at short range to 23% at long range, which is the inverse of the crystal's electronic permittivity, and is half way between at 0.3 Å.", "At each structure's end our DFT code searched for a lower electronic state, with the net spin free. The atoms were held in that search, so it can miss a state that is lower only once they have moved. For the states that count it found none more than 0.03 eV lower.", "With r²SCAN, VASP also relaxed the states that are stable or nearly so in a larger supercell, of 240 atoms whose images lie 14.4 Å apart, and corrected them likewise. That changed their energies by −0.01 eV at +1, 0.00 eV at 0, −0.17 eV at −1, −0.30 eV at −2 and +0.27 eV at −3. DD-RSH-CAM wasn't run in that cell, and its energies at those charges are given the same changes. Any other charge takes the change of the nearest one that was repeated without a trapped carrier. Where its own electron is spread and not trapped, that state takes the change of the one without it.", "As the Fermi level rises through the gap, the defect's charge goes from +1 to −1, then −2. (+1/−1) lies 4.58 eV above the valence-band top and 1.32 eV below the conduction-band bottom. It takes more than one electron at once (negative U), and there the charge 0 lies 0.40 eV higher. (−1/−2) lies 5.63 eV above the valence-band top and 0.26 eV below the conduction-band bottom.", "Counting from the valence-band top, the study from r²SCAN's energies, in HSE06's gap of 5.1 eV, has (+1/0) at 3.90 eV; (0/−1) unsettled at 4.26 eV. That puts (+1/0) 1.18 eV below HSE06's conduction-band bottom. That study's energy at a charge of 0 isn't plain r²SCAN's, whose self-interaction tends to spread a carrier. The trapped electron's energy is taken from its orbital, as calculated in the same structure without that carrier. Not all of that study's levels are settled.", "At a charge of +1, it has 4 N at 1.82 to 1.89 Å, where Al had 4 N at 1.84 to 1.92 Å. At a charge of −1, it has 3 N at 1.92 to 1.97 Å, where Al had 4 N at 1.84 to 1.92 Å (of which 1 N is now 2.54 Å away). At a charge of −2, with one unpaired electron and 65% of the atoms' spin on three Al, one Ge and three N, it has 3 N at 1.95 Å, where Al had 4 N at 1.84 to 1.92 Å (of which 1 N is now 2.56 Å away), and lies 0.3 Å off the site.", "The defect's own relaxation in DD-RSH-CAM gained 0.03 eV at +1, 0.03 eV at 0, 0.05 eV at −1, 0.05 eV at −2, 0.04 eV at −3, 0.03 eV at −4 and 0.05 eV at −5. With self-interaction taken out, the study in r²SCAN traps an electron 1.18 eV from the conduction-band bottom, at a charge of 0. Methods can differ by half an eV or more on such a carrier, even on one structure.", "The following capture's numbers are only for information, and aren't settled, since one of its two states isn't counted as stable. At a charge of −1 the defect can capture a hole from the valence-band top, which frees 4.18 eV. The atoms then move, by 4.4 amu^½ Å in mass-weighted distance, and give 1.27 eV to phonons, so the emission peaks at 2.91 eV. Of that relaxation, 0.24 eV is the correction for the cell's size, mostly for the ions' polarisation beyond it. The motion and its forces are only those within the cell. Any error in DD-RSH-CAM's gap passes into these energies. So this capture's relaxation probably includes a step from one well to another, which one pair of parabolas doesn't describe, and no phonon energy, Huang–Rhys factor, barrier or width is given. This capture is at the level (0/−1), 4.18 eV above the valence-band top and 1.71 eV below the conduction-band bottom. That isn't among the levels above, since the state at a charge of 0 misses being stable by 0.40 eV where it comes nearest. In that state, with one unpaired electron and 45% of the atoms' spin on one Ge and two N, it has 4 N at 1.87 to 1.96 Å, where Al had 4 N at 1.84 to 1.92 Å.", "That near the conduction-band bottom, and at so high a charge, (−1/−2) may not lie in the gap at all, given the error of the correction for the cell's size.", "In the study in r²SCAN, the last electron at a charge of −2 is bound hardly more deeply, if at all, than one that traps itself in the perfect crystal, which gains perhaps 0.32 eV with its self-interaction avoided. So it may belong or pass to the host, and that charge may not be stable."]}, "run_times": ["HSE06 single point, with a search for lower states, in our DFT code, 2 runs (96 atoms): 156 to 332 s each on 8 vCPUs (AMD EPYC, Intel Xeon).", "HSE06 relaxation, with a search for lower states, in our DFT code, 9 runs (96 atoms): 151 to 2,289 s each on 8 vCPUs (AMD EPYC, Intel Xeon).", "HSE06 band edges of the host in our DFT code (16 atoms): 18 s on 16 vCPUs (AMD EPYC).", "HSE06 relaxation of the host's own cell in our DFT code (16 atoms): 50 s on 8 vCPUs (AMD EPYC).", "HSE06 band edges of the host in our DFT code (16 atoms): 128 s on 8 vCPUs (Intel Xeon).", "DD-RSH-CAM single point, with a search for lower states, in our DFT code, 2 runs (96 atoms): 243 to 520 s each on 8 vCPUs (AMD EPYC, Intel Xeon).", "DD-RSH-CAM relaxation, with a search for lower states, in our DFT code, 9 runs (96 atoms): 151 to 3,909 s each on 8 vCPUs (AMD EPYC, Intel Xeon).", "DD-RSH-CAM band edges of the host in our DFT code (16 atoms): 27 s on 16 vCPUs (AMD EPYC).", "DD-RSH-CAM relaxation of the host's own cell in our DFT code (16 atoms): 93 s on 8 vCPUs (AMD EPYC).", "DD-RSH-CAM band edges of the host in our DFT code (16 atoms): 83 s on 8 vCPUs (AMD EPYC).", "HSE06 single point of a reference in our DFT code, 2 runs (1 to 2 atoms): 12 to 21 s each on 8 vCPUs (AMD EPYC).", "r²SCAN single point, with a search for lower states, in our DFT code, 4 runs (96 atoms): 30 to 40 s each on 8 vCPUs (AMD EPYC).", "r²SCAN single point of a reference in our DFT code, 2 runs (1 to 2 atoms): 3 s each on 8 vCPUs (AMD EPYC)."]}